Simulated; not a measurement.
{"formula": "Sc2AgAu", "space_group": "P4/mmm", "property": "optical response and colour of a metal", "method": {"name": "r²SCAN", "program": "dft", "known_error": "In our tests on 21 metals, its reflectance near 633 nm missed the measured one by 4 percentage points in the median, but by 19 to 28 in copper, TiN and AuAl₂, and in an earlier test by 38 in VN."}, "notes": ["The spectrum is that of independent particles, without local fields or spin–orbit coupling. The free electrons' damping isn't calculated, but taken as 0.1 eV. The transitions between bands are smeared by 0.1 eV, and their lifetimes, which would smooth peaks and dips, are left out.", "A reflectance is a flat surface's at normal incidence, and the colour is that of its mirror reflection in daylight. They and ε are means over polarisations. The film is free-standing and has that mean ε, and the sunlight is AM1.5G. The sphere is far smaller than the wavelength, and a value for a range is a mean over photon energy. The dip is the lowest clear local minimum from 390 to 750 nm, and its place is only rough.", "r²SCAN puts the filled d bands of Ag and Au too high, so any transitions from them begin too low, in a true metal by some tenths of an eV.", "The lowest plasmon is taken as the first energy at which ε₁ rises through zero with an ε₂ under 2, or under 5 if that zero is sharp. The strongest peak of energy loss can lie far higher. Over 8 eV ε₁ often grazes zero, so the plasmon can be many eV wide, and another zero could have counted. Its energy hasn't been tested against measurement."], "caution": "The crystal's structure or ground state is in some doubt; see the notes after the results.", "structure": {"cell": {"a": 3.402, "c": 6.787}, "sites": [["Sc", "2g", 0, 0, 0.2546], ["Ag", "1c", 0.5, 0.5, 0], ["Au", "1d", 0.5, 0.5, 0.5]], "relaxed_in": "r²SCAN", "starting_structure": "a calculated one from the Open Quantum Materials Database"}, "values": {"unscreened_plasma_energy_of_free_electrons_eV": 5.4, "least_unscreened_plasma_energy_over_polarisations_eV": 5.3, "polarisation_of_plasmon_and_onset": "none, as they are those of the mean ε", "lowest_plasmon_eV": 11.52, "interband_onset_eV": null, "reflectance_percent": {"450 nm": 34, "550 nm": 29, "633 nm": 47, "650 nm": 50}, "permittivity_at_633_nm": {"ε1": -2.8, "ε2": 5.8}, "dip_in_reflectance": {"wavelength_nm": 520, "reflectance_percent": 27}, "interband_ε2": {"0.5 eV": 67, "0.75 eV": 21, "1 eV": 8.8, "1.25 eV": 6.1, "1.5 eV": 6.9, "2 eV": 5.2, "3 eV": 7.9, "5 eV": 7.0}, "plasmonic_quality_−ε1/ε2_at_633_nm": 0.48, "colour_CIELAB": {"L*": 64, "a*": 16, "b*": 0, "C*": 16}, "sunlight_absorbed_by_an_opaque_piece_percent": 41, "daylight_through_a_10_nm_film_percent": 58, "width_of_hyperbolic_range_eV": 0.0, "absorption_of_a_small_sphere_in_water_um2_per_um3": {"400 to 700 nm": 27, "700 to 1350 nm": 10}, "mean_interband_ε2_from_800_to_2500_nm": 16}, "ground_state": {"method": "r²SCAN", "program": "dft", "energy_above_hull_meV_per_atom": 23, "magnetic_order": "none"}, "notes_on_the_results": {"notes": ["The free electrons' plasma energy is 5.40 eV (5.5 across c and 5.3 along c). The mean ε₁ first rises through zero at 2.19 eV, but with an ε₂ of 5.2 that is too damped to count as a plasmon. The lowest zero that is sharp, or has little loss, is the plasmon at 11.52 eV.", "Up to 8 eV, the mean ε₂ of the transitions between bands has local peaks of 8.1 at 2.9 eV and 12 at 6.1 eV. It is already over 1 at 0.3 eV, the lowest energy that is looked at, so no onset is given. A clear window, in which it stays under 1 just above the plasmon, is looked for only where the plasmon lies under 5 eV.", "At 633 nm, depending on the polarisation, it reflects 48% across c and 45% along c, a contrast of 3 points.", "Between 0.5 and 5 eV, a small sphere of it in water absorbs with its most prominent peak at 2.02 eV, where its cross-section for each volume is 37 μm² per μm³ and ε is −2.2 + 5.4i for the polarisation that absorbs most. The sphere's plasmon needs ε₁ near −3.5 and a small ε₂.", "From 5.98 eV to 6.05 eV, ε₁ is negative for one polarisation and positive for another. But to count as hyperbolic it has to be larger in size than ε₂ in both, and no such range is 0.05 eV wide. Within that stretch it comes nearest at 6.01 eV, where ε is 0.41 + 12i across c and −0.71 + 13i along c.", "The remaining notes are on the crystal's structure and ground state.", "Another structure of this formula, one from the Materials Project in space group Fm-3m, lies 8 meV per atom below the crystal."]}, "run_times": {"this_property": ["r²SCAN single point with independent-particle optics (4 atoms, 810 k-points, 405-point k-mesh for the optics, 66 bands, k·p interpolation between the k-points): 47 s on 4 vCPUs (Intel Xeon)."]}}